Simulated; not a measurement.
{"film": "organosilicate glass (SiCOH) with one methyl group to three Si", "guest": "Mn", "charge": "+1", "method": "Plane-wave PAW DFT in our DFT code, at Γ, in fixed periodic cells with one added atom of the guest. Many starts were proposed by a learned potential, and r²SCAN found every structure here, with a cutoff of 330 eV, coarse grids and a held total spin. Energies are single points at those structures, with a free spin and the program's search for lower electronic states, in r²SCAN, r²SCAN+rVV10 and PBEsol at 570 eV, and in HSE06 and DD-PBE0 at 510 eV. (The cutoffs are smooth, and the program's warnings quote their upper ends, 10% higher.) Another method may prefer another site, spin or path than r²SCAN's. DD-PBE0 is PBE0 with 1/ε∞ of exact exchange, here 0.48. A full shell with a wide gap was tested for a magnetic state only in r²SCAN. There is no spin–orbit coupling, and no thermal or zero-point term. A cell's highest filled and lowest empty Kohn–Sham levels are given where they lie at the guest, shifted for its images, which can put them outside the gap.", "cells": "The film is modelled by 5 periodic cells, with no surface, which were chosen from 12 for a low energy and a wide gap. Each was built from chosen groups, with no dangling bond, by Wooten, Winer and Weaire's bond switching on our own rough springs, at a chosen 1.72 g/cm³, so its chemistry is assumed, and a deposited film has more defects. The learned potential PET-MAD-S 1.6 then relaxed each, with or without a brief anneal, and kept whichever of 60 or more local disturbances lowered it, and r²SCAN+rVV10 relaxed it to zero stress. This record uses 3 of them.", "check_against_measurements": "This film and charge haven't been checked. In the method's main check, which it missed, singly charged ions' barriers in SiO₂ and As₂Se₃ were about a quarter too low. Six looser comparisons were from 56% too low to 31% too high, and four disputed or doubtful measurements were missed by factors of 2 to 9.", "known_errors": "Cells' barriers scatter by a median 21% of their mean. A missed chain leaves a barrier too high, and a missed site too low. Searched twice as hard from another seed, 11 barriers under 2.8 eV moved by a mean of 7% (37% at worst). Higher ones are usually too high: 11 moved by a mean of 12% (39% at worst), mostly downwards. The RPA, at r²SCAN's structures, differed from 113 full shells' barriers by a mean of 4%, and VASP's r²SCAN from 14 barriers by 1%. In cells four times as large, 9 barriers at charge +1 moved by a mean of 1.4%, and 3 other saddles weren't found again. Real films have rarer and deeper traps, and other defects, than a few small cells do.", "film_alone": {"atoms_in_a_cell": {"Si": 30, "C": 10, "O": 55, "H": 30}, "density_g_per_cm3": 1.79, "r²SCAN_permittivity_at_Γ_as_a_median_of_three_cells": {"static": 3.27, "optical": 2.07}, "gap_at_Γ_eV": {"r²SCAN": 6.36, "r²SCAN+rVV10": 6.22, "PBEsol": 5.68, "HSE06": 7.25, "DD-PBE0": 10.12}}, "definitions": "A cell's barrier is the highest top on the lowest chain of hops found that takes the guest from its lowest site to a site at least 10 Å away, and counts from the lowest site. The search, in r²SCAN, pulled the guest from the low sites in many directions, ran elastic bands between some of them, converged the saddles that mattered, and relaxed to both sides of each. The other methods were run only at the first site and r²SCAN's one or two highest tops, so they can miss their own highest. It's that atom's own barrier, with no field and no other defect. The charge is the whole cell's, and the barrier has no correction for its images. The film's strain energy is that of its atoms as they stand, with the guest taken away, over the untouched film. Its lasting change compares the last site with the first, each emptied and relaxed. Two of the film's atoms count as bonded up to 0.33 Å over their covalent radii's sum, unless both are Si, Ge, B or P and they share two or more N, O or C neighbours. A bond is listed as broken or made only if their distance also changes by over 0.5 Å, and a metal's contacts with metals, Si or Ge aren't listed.", "this_charge's_mean_energy_over_the_stablest_at_mid-gap_eV": {"r²SCAN": 0.07, "HSE06": 0.01}, "mean_barrier_eV": {"r²SCAN": 0.61, "r²SCAN+rVV10": 0.61, "PBEsol": 0.6, "HSE06": 0.6, "DD-PBE0": 0.65}, "methods_spread_percent_of_r²SCAN's": 8, "methods_agree_on_the_cells'_order": true, "rates": {"about": "log₁₀ of the rate a second of such a move, from each method's mean barrier, with an assumed prefactor of 10¹³ a second, no field, and the film and the charge unchanged. An error of 0.2 eV is 1.5 powers of ten at 400 °C.", "100 °C": {"r²SCAN": 4.8, "r²SCAN+rVV10": 4.8, "PBEsol": 4.9, "HSE06": 4.9, "DD-PBE0": 4.2, "r²SCAN's_slowest_and_fastest_cells": [2.5, 7.9]}, "400 °C": {"r²SCAN": 8.4, "r²SCAN+rVV10": 8.4, "PBEsol": 8.5, "HSE06": 8.5, "DD-PBE0": 8.1, "r²SCAN's_slowest_and_fastest_cells": [7.2, 10.2]}}, "by_cell": {"cell 1": {"search": "57 pulls and 3 bands met 31 sites and 8 converged saddles, in 2,132 force calls, until nothing was left to try.", "barrier_eV": {"r²SCAN": 0.77, "r²SCAN+rVV10": 0.81, "PBEsol": 0.82, "HSE06": 0.71, "DD-PBE0": 0.79}, "r²SCAN": {"lowest_site": {"film's_bonds_changed": "none", "neighbours_Å": "O 2.20, O 2.26, O 2.36", "guest's_Bader_charge_e": 0.93, "cell's_moment_μB": 6.0, "guest's_Hirshfeld_moment_μB": 5.42, "highest_filled_level": {"over_the_film's_valence_edge_eV": 2.26, "share_on_the_guest": 0.57}, "lowest_empty_level": {"over_the_film's_valence_edge_eV": 3.94, "share_on_the_guest": 0.89}, "film's_strain_energy_eV": 0.66, "atoms_within_3.6_Å_of_the_guest_xyz": "O -0.59 1.21 -1.75; O 2.15 -0.66 -0.12; O 0.12 -1.16 -2.05; O 1.96 1.74 -0.61; Si -0.55 0.05 -2.92; H -1.35 -2.18 1.61; Si 3.07 0.69 -0.09; O 1.46 -0.42 2.86; Si 2.44 -2.28 0.04; O 1.25 -3.03 -0.73; H -1.74 2.91 0.57; Si 0.24 -2.82 -2.00; Si -0.98 2.84 -1.75; H -3.24 0.35 1.24; O 0.29 1.94 2.91"}, "highest_top": {"distance_from_the_lowest_site_Å": 2.0, "film's_bonds_changed_since_then": "none", "neighbours_Å": "O 2.22, O 2.61", "guest's_Bader_charge_e": 0.92, "cell's_moment_μB": 6.0, "guest's_Hirshfeld_moment_μB": 5.51, "highest_filled_level": {"over_the_film's_valence_edge_eV": 1.29, "share_on_the_guest": 0.56}, "lowest_empty_level": {"over_the_film's_valence_edge_eV": 3.11, "share_on_the_guest": 0.9}, "film's_strain_energy_eV": 0.57, "atoms_within_3.6_Å_of_the_guest_xyz": "O 1.25 1.51 -1.04; O -0.14 0.06 -2.60; O 1.97 -0.86 -1.55; Si 1.41 0.44 -2.30; H -1.64 0.97 1.99; H -2.30 -0.64 1.61; H 0.00 -2.92 -0.25; H 0.49 -1.74 2.31; H -1.19 2.94 0.17; C -2.51 0.31 2.11; H 0.17 3.15 1.30; Si 0.92 3.17 -1.04; C -0.25 3.46 0.34; C 0.56 -3.32 -1.09; Si 2.17 -2.50 -1.39"}, "hops": [{"top_eV": 0.77, "neighbours_at_the_top_Å": "O 2.22, O 2.61", "next_site_eV": 0.37, "neighbours_there_Å": "O 2.25, O 2.43, O 2.43", "guest_moves_Å": 3.9, "film's_largest_move_Å": 0.7}, {"top_eV": 0.64, "neighbours_at_the_top_Å": "O 2.26", "next_site_eV": 0.39, "neighbours_there_Å": "O 2.17, O 2.27", "guest_moves_Å": 4.0, "film's_largest_move_Å": 0.4, "lesser_sites_passed": 1}, {"top_eV": 0.6, "neighbours_at_the_top_Å": "O 2.20", "next_site_eV": 0.3, "neighbours_there_Å": "O 2.25, O 2.41, O 2.42", "guest_moves_Å": 3.6, "film's_largest_move_Å": 0.5, "lesser_sites_passed": 1}, {"top_eV": 0.76, "neighbours_at_the_top_Å": "O 2.16", "next_site_eV": 0.63, "neighbours_there_Å": "O 2.34, O 2.56, O 2.57", "guest_moves_Å": 3.2, "film's_largest_move_Å": 0.4}], "film's_bonds_changed_at_the_end": "none", "lasting_change_in_the_film_eV": 0.0}}, "cell 2": {"search": "97 pulls and 13 bands met 46 sites and 18 converged saddles, in 4,866 force calls, of which the last 3,909 gained little or nothing.", "barrier_eV": {"r²SCAN": 0.68, "r²SCAN+rVV10": 0.65, "PBEsol": 0.62, "HSE06": 0.71, "DD-PBE0": 0.73}, "r²SCAN": {"lowest_site": {"film's_bonds_changed": "none", "neighbours_Å": "O 2.20, O 2.41, O 2.52", "guest's_Bader_charge_e": 0.92, "cell's_moment_μB": 6.0, "guest's_Hirshfeld_moment_μB": 5.56, "highest_filled_level": {"over_the_film's_valence_edge_eV": 1.74, "share_on_the_guest": 0.65}, "lowest_empty_level": {"over_the_film's_valence_edge_eV": 3.59, "share_on_the_guest": 0.91}, "film's_strain_energy_eV": 0.58, "atoms_within_3.6_Å_of_the_guest_xyz": "O -0.50 1.00 1.89; O 1.19 1.66 -1.29; O 1.39 -0.64 2.00; Si 0.75 0.56 2.92; O 1.26 -0.32 -3.03; H 2.76 -1.73 -0.56; H 1.55 -2.92 -0.05; Si 2.05 0.98 -2.55; Si -1.85 1.88 2.29; C 2.52 -2.49 0.19"}, "highest_top": {"distance_from_the_lowest_site_Å": 3.1, "film's_bonds_changed_since_then": "none", "neighbours_Å": "O 2.38, O 2.52, O 2.58", "guest's_Bader_charge_e": 0.95, "cell's_moment_μB": 6.0, "guest's_Hirshfeld_moment_μB": 5.48, "highest_filled_level": {"over_the_film's_valence_edge_eV": 1.82, "share_on_the_guest": 0.59}, "lowest_empty_level": {"over_the_film's_valence_edge_eV": 3.27, "share_on_the_guest": 0.92}, "film's_strain_energy_eV": 0.57, "atoms_within_3.6_Å_of_the_guest_xyz": "O -0.86 1.99 -0.96; O 2.00 0.98 1.17; O 2.32 -1.09 -0.32; O -2.65 0.54 0.28; O 1.02 -1.25 -2.55; Si -2.21 2.08 0.02; H -0.11 -3.06 -0.24; Si 3.08 0.26 0.14; Si 1.84 -2.16 -1.48; H -2.08 -2.45 1.30; O -1.79 2.76 1.41"}, "hops": [{"top_eV": 0.68, "neighbours_at_the_top_Å": "O 2.38, O 2.52, O 2.58", "next_site_eV": 0.25, "neighbours_there_Å": "O 2.26, O 2.50, O 2.51", "guest_moves_Å": 6.4, "film's_largest_move_Å": 0.4, "lesser_sites_passed": 1}, {"top_eV": 0.34, "neighbours_at_the_top_Å": "O 2.25, O 2.29", "next_site_eV": 0.25, "neighbours_there_Å": "O 2.30, O 2.36, O 2.56", "guest_moves_Å": 2.6, "film's_largest_move_Å": 0.5}, {"top_eV": 0.59, "neighbours_at_the_top_Å": "O 2.12", "next_site_eV": 0.39, "neighbours_there_Å": "O 2.26, O 2.37, O 2.58", "guest_moves_Å": 2.8, "film's_largest_move_Å": 0.7}, {"top_eV": 0.63, "neighbours_at_the_top_Å": "O 2.29, O 2.46, O 2.57", "next_site_eV": 0.34, "neighbours_there_Å": "O 2.22, O 2.26", "guest_moves_Å": 4.8, "film's_largest_move_Å": 0.5, "lesser_sites_passed": 1}], "film's_bonds_changed_at_the_end": "none", "lasting_change_in_the_film_eV": 0.0}}, "cell 3": {"search": "230 pulls and 9 bands met 30 sites and 6 converged saddles, in 4,255 force calls, of which the last 3,553 gained little or nothing.", "barrier_eV": {"r²SCAN": 0.38, "r²SCAN+rVV10": 0.36, "PBEsol": 0.38, "HSE06": 0.37, "DD-PBE0": 0.45}, "r²SCAN": {"lowest_site": {"film's_bonds_changed": "none", "neighbours_Å": "O 2.25, O 2.28, O 2.56", "guest's_Bader_charge_e": 0.92, "cell's_moment_μB": 6.0, "guest's_Hirshfeld_moment_μB": 5.54, "highest_filled_level": {"over_the_film's_valence_edge_eV": 1.9, "share_on_the_guest": 0.64}, "lowest_empty_level": {"over_the_film's_valence_edge_eV": 3.65, "share_on_the_guest": 0.92}, "film's_strain_energy_eV": 0.53, "atoms_within_3.6_Å_of_the_guest_xyz": "O -2.21 -0.39 0.26; O 0.26 -2.26 0.14; O 1.62 -1.17 -1.61; Si 1.79 -2.35 -0.48; O -1.34 -1.99 2.10; H 0.32 3.12 -0.82; H -0.55 2.39 -2.18; H -1.44 2.88 -0.73; Si -2.63 -1.10 1.70; H 2.11 1.82 -1.85; O -2.35 -0.53 -2.34; Si -3.19 -0.07 -1.05; O 2.83 -1.75 0.63; Si -0.51 -3.14 1.31; C -0.61 3.14 -1.39"}, "highest_top": {"distance_from_the_lowest_site_Å": 7.7, "film's_bonds_changed_since_then": "none", "neighbours_Å": "O 2.38", "guest's_Bader_charge_e": 0.97, "cell's_moment_μB": 6.0, "guest's_Hirshfeld_moment_μB": 5.58, "highest_filled_level": {"over_the_film's_valence_edge_eV": 1.29, "share_on_the_guest": 0.62}, "lowest_empty_level": {"over_the_film's_valence_edge_eV": 3.1, "share_on_the_guest": 0.95}, "film's_strain_energy_eV": 0.33, "atoms_within_3.6_Å_of_the_guest_xyz": "O -0.54 0.06 2.32; O 1.16 1.33 -2.05; O 1.08 -2.71 0.74; H -0.57 -2.12 -2.16; O -0.33 3.01 -0.79; Si -1.89 -0.92 2.40; O -1.35 -2.34 1.82; O -3.00 -0.30 1.40; Si 1.15 2.82 -1.40; Si 0.63 0.28 3.49"}, "hops": [{"top_eV": 0.29, "neighbours_at_the_top_Å": "O 2.30, O 2.42", "next_site_eV": 0.03, "neighbours_there_Å": "O 2.19, O 2.30", "guest_moves_Å": 3.7, "film's_largest_move_Å": 0.5}, {"top_eV": 0.3, "neighbours_at_the_top_Å": "O 2.38, O 2.45, O 2.57, O 2.62", "next_site_eV": 0.14, "neighbours_there_Å": "O 2.42, O 2.42, O 2.47", "guest_moves_Å": 3.6, "film's_largest_move_Å": 0.8}, {"top_eV": 0.38, "neighbours_at_the_top_Å": "O 2.38", "next_site_eV": 0.22, "neighbours_there_Å": "O 2.32, O 2.38, O 2.40", "guest_moves_Å": 3.7, "film's_largest_move_Å": 0.9}, {"top_eV": 0.35, "neighbours_at_the_top_Å": "O 2.26, O 2.26", "next_site_eV": 0.19, "neighbours_there_Å": "O 2.25, O 2.34, O 2.34", "guest_moves_Å": 2.4, "film's_largest_move_Å": 0.8}], "film's_bonds_changed_at_the_end": "none", "lasting_change_in_the_film_eV": 0.0}}}, "run_times": ["further relaxations at one charge, in r²SCAN at the searches' cutoff, in our DFT code, 3 runs (126 atoms): 129 to 192 s each on one H100.", "a stretch of the search for hops, in r²SCAN at the searches' cutoff, in our DFT code, 3 runs (126 atoms): 431 to 1,010 s each on one H100.", "single points in r²SCAN, with the search for lower states, in our DFT code, 9 runs (125 to 126 atoms): 153 to 753 s each on 8 vCPUs (AMD EPYC 9755).", "single points in r²SCAN, then r²SCAN+rVV10, then PBEsol, with the search for lower states, in our DFT code, 9 runs (126 atoms): 184 to 341 s each on 8 vCPUs (AMD EPYC 9755).", "single points in HSE06, then DD-PBE0, with the search for lower states, in our DFT code, 9 runs (126 atoms): 33 to 37 s each on one H100.", "relaxations of the film with the guest taken out, in r²SCAN at the searches' cutoff, in our DFT code, 3 runs (125 atoms): 136 to 176 s each on 4 vCPUs (AMD EPYC 9755)."]}